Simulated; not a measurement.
{"formula": "Mg2TaMoO6", "space_group": "R3", "property": "lattice thermal conductivity", "of": {"temperature_K": 300}, "method": {"name": "the phonons' Boltzmann equation with three-phonon, four-phonon and isotope scattering but none by spins, and wave-like tunnelling between branches, on forces from r²SCAN+U", "program": "Our DFT code, phono3py 4.13 and FourPhonon 1.3, with our own scripts for the force constants", "known_error": "In our test of r²SCAN near 300 K on 44 crystals that are bonded in three dimensions, it lay typically 13% above single crystals' measured values and 50% above polycrystals', and one in ten was off by a factor of 2. None of those was a metal or a magnet, or held hydrogen."}, "notes": ["The crystal is taken as perfectly ordered, and any mixing of its elements on one kind of site, as in a solid solution, would usually lower the conductivity, and greatly if their masses differ widely.", "The conductivity is a mean over directions, for the perfect lattice as it is at 0 K, whether or not that survives to this temperature.", "The force constants were fitted to the forces in 70 randomly displaced supercells, with Born charges found by perturbation theory in our DFT code with PBEsol+U, on the crystal as relaxed in that, with a U of 4.38 eV on Mo.", "The forces are those of the antiferromagnetic state that was calculated, at 0 K. Heat that the spins carry is left out, and so is their scattering of phonons. That scattering would lower the lattice's part, above all where the spins are disordered. In our test at 300 K, MnF₂, MnO and MnTe, and NiO and Fe₂O₃ with a U, came out at 0.7 to 1.4 times their measured conductivities, but Cr₂O₃ at 3.4 times.", "The strongest bonds set the cubic forces' share, which says little of a loosely held atom.", "The carriers' medians are weighted by the heat that each mode carries, and that of the free path needn't be the product of the other two. These medians follow whichever modes still carry the heat, so more scattering can raise them.", "Branches are counted from the lowest at each wavevector.", "The phonons' mesh has 1,089 wavevectors, and a listed mode's share of the heat is that of all its equivalent wavevectors together. The modes nearest Γ also stand for the longer waves that the mesh misses, so their shares, and those of the lowest frequencies, depend on the mesh.", "Tunnelling between branches is in the conductivity, and is left out of the shares of the heat and of the medians.", "An element's sites are numbered in the order in which the structure lists them.", "The heat capacity and the diffusivity too are the vibrations' alone.", "Wavevectors q are in the reciprocal axes of the conventional cell.", "The values leave out spin–orbit coupling.", "The remaining notes are on the crystal's structure and ground state.", "In r²SCAN+U, our DFT code puts Mo₂O₃, of which our lists have no measured sample, 0.2 eV per Mo below a mixture of Mo and MoO₂, with the metal at its fitted energy. VASP, whose U acts on other orbitals, puts it 0.1 eV above. So the energy of a reaction in which trivalent Mo changes its valence is unsure by a few tenths of an eV per Mo, which can bear on the energy above the hull.", "The gap in r²SCAN+U may be too narrow, but a U on Mo or W can also open a gap in a crystal that is really a metal.", "r²SCAN+U can choose the wrong magnetic order, or give one to a crystal that really has none."], "values": {"conductivity_W_per_m_K": 9.1, "conductivity_by_axis_W_per_m_K": {"a": 8.9, "b": 8.9, "c": 9.3}, "isotopically_pure_conductivity_W_per_m_K": 9.1, "conductivity_in_100_nm_grains_W_per_m_K": 5.0, "conductivity_by_axis_within_one_100_nm_grain_W_per_m_K": {"a": 4.9, "b": 4.9, "c": 5.2}, "frequency_below_which_heat_is_carried_in_100_nm_grains_cm-1": {"50%": 86, "90%": 233}, "percent_of_heat_by_the_lowest_three_branches_in_100_nm_grains": 85, "lattice_thermal_diffusivity_mm2_per_s": 3.2, "isochoric_heat_capacity_MJ_per_m3_K": 2.81, "heat_carriers": {"median_free_path_nm": 75, "median_speed_km_per_s": 3.5, "median_lifetime_ps": 16, "percent_of_heat_capacity_that_carries_half_the_heat": 0.48}, "frequency_below_which_heat_is_carried_cm-1": {"50%": 67, "90%": 125}, "percent_of_heat_by_frequency_cm-1": {"0 to 50": 36, "50 to 100": 43, "100 to 150": 12, "150 to 200": 3, "200 to 250": 0, "250 to 300": 1, "over 300": 4}, "percent_of_heat_by_branch": {"1": 33, "2": 30, "3": 29, "4": 1, "5": 1, "6": 1, "7 to 30": 5}, "modes_that_carry_the_most_heat": [{"branch": 3, "at": "q = (1/11, 0, 0)", "equivalent_wavevectors": 6, "frequency_cm-1": 46, "speed_km_per_s": 6.7, "lifetime_ps": 47, "percent_of_heat": 8.1}, {"branch": 2, "at": "q = (1/11, 0, 0)", "equivalent_wavevectors": 6, "frequency_cm-1": 29, "speed_km_per_s": 4.2, "lifetime_ps": 72, "percent_of_heat": 4.9}, {"branch": 1, "at": "q = (1/11, 0, 0)", "equivalent_wavevectors": 6, "frequency_cm-1": 23, "speed_km_per_s": 3.5, "lifetime_ps": 87, "percent_of_heat": 4.0}, {"branch": 1, "at": "q = (1/11, 0, 1/3)", "equivalent_wavevectors": 6, "frequency_cm-1": 36, "speed_km_per_s": 3.4, "lifetime_ps": 84, "percent_of_heat": 3.8}, {"branch": 3, "at": "q = (0, 0, 1/3)", "equivalent_wavevectors": 2, "frequency_cm-1": 52, "speed_km_per_s": 6.3, "lifetime_ps": 52, "percent_of_heat": 3.6}, {"branch": 1, "at": "q = (0, 1/11, 1/3)", "equivalent_wavevectors": 6, "frequency_cm-1": 37, "speed_km_per_s": 3.5, "lifetime_ps": 70, "percent_of_heat": 3.3}, {"branch": 3, "at": "q = (1/11, 0, 1/3)", "equivalent_wavevectors": 6, "frequency_cm-1": 70, "speed_km_per_s": 6.3, "lifetime_ps": 15, "percent_of_heat": 2.4}, {"branch": 3, "at": "q = (0, 1/11, 1/3)", "equivalent_wavevectors": 6, "frequency_cm-1": 72, "speed_km_per_s": 6.5, "lifetime_ps": 14, "percent_of_heat": 2.3}], "heat_capacity_weighted_anharmonic_linewidth_percent_of_frequency": 1.6, "cubic_forces_at_classical_thermal_displacements_percent_of_harmonic": 15, "four_phonon_percent_of_heat_carrying_phonons_scattering": 4, "tunnelling_percent_of_conductivity": 4}, "structure": {"cell": {"a": 5.223, "c": 14.1}, "sites": [["Mg", "3a", 0, 0, 0], ["Mg", "3a", 0, 0, 0.4965], ["Ta", "3a", 0, 0, 0.2049], ["Mo", "3a", 0, 0, 0.7043], ["O", "9b", 0.0284, 0.3404, 0.2725], ["O", "9b", 0.0405, 0.6694, 0.7772]], "relaxed_in": "r²SCAN+U (U = 2.7 eV on Mo)", "starting_structure": "a calculated one from the Alexandria database"}, "ground_state": {"method": "r²SCAN+U", "program": "our DFT code", "energy_above_hull_meV_per_atom": 25, "magnetic_order": "antiferromagnetic"}, "notes_on_the_results": {"notes": ["The conductivity would be 4% higher without four-phonon scattering, and unchanged in the relaxation-time approximation.", "Our own correction for the longest sound waves, which phono3py's mesh samples poorly, gives 16% of the conductivity.", "The grains' walls are taken to scatter every phonon. The conductivity in grains includes 0.32 W/(m K) of tunnelling, which was calculated again with the walls' scattering added to the modes' widths. The values by axis within one grain include tunnelling.", "Tunnelling isn't calculated again for the mean values without four-phonon scattering and with one isotope of each element, but is held at 0.32 W/(m K).", "By the fitted force constants, the lowest optical mode at Γ is 174 cm⁻¹, moving the atoms mostly along c, with 39% of its kinetic energy on Mg (33% on Mg2), 33% on Ta and 22% on Mo; and the lowest mode of the waves that double the cell, at q = (0, 1/2, 1), is 103 cm⁻¹, with 69% of its kinetic energy on Ta, 12% on O and 10% on Mo. A mode can be low because its atoms are heavy, so these shares needn't show which atom is held most loosely.", "A separate calculation of its harmonic spectrum, by frozen waves, found no imaginary mode at its own wavevectors."]}, "run_times": {"this_property": ["Drawing of randomly displaced supercells: 3 s on 4 vCPUs (Intel Xeon).", "Our DFT code, r²SCAN+U single point, 74 runs (spin-polarised): from 11 s (60 atoms, 6 k-points) to 59 s (100 atoms, 2×2×2 k-mesh) on 16 vCPUs (AMD EPYC), summing to 34 min.", "Our DFT code, PBEsol+U single point (20 atoms, 49 k-points, spin-polarised): 11 s on 4 vCPUs (AMD EPYC).", "Our DFT code, PBEsol+U single point (20 atoms, 196 k-points, spin-polarised): 11 s on 16 vCPUs (AMD EPYC).", "Our DFT code, PBEsol+U relaxation (20 atoms, 49 k-points, spin-polarised, 5 steps): 13 s on 16 vCPUs (AMD EPYC).", "Our DFT code, PBEsol+U single point with band energies, 3 runs (20 atoms, 196 k-points, spin-polarised): from 11 s (bands at 15 k-points) to 20 s (bands at 52 k-points) on 16 vCPUs (AMD EPYC), summing to 51 s.", "Our DFT code, PBEsol+U DFPT permittivity and Born charges with their ground state (20 atoms, 49 k-points, further k-points of its own for the field's response, spin-polarised): 19 s on 16 vCPUs (AMD EPYC).", "phono3py and FourPhonon, phonon Boltzmann transport with three-phonon scattering and randomly sampled four-phonon processes, after a fit of force constants to given forces (10 atoms, 1,089 three-phonon q-points): 4.0 min on 16 vCPUs (AMD EPYC).", "Together these used 11 vCPU-hours."]}}